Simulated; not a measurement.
{"formula": "SrGaSbO", "space_group": "P6_3mc", "property": "Pockels effect", "method": {"name": "r²SCAN perturbation theory for χ⁽²⁾, the Raman tensors, the Born charges and the vibrations at Γ, in a clamped cell at 0 K and at low optical frequency", "program": "The DFT code, with our own scripts for combining those by Veithen, Gonze and Ghosez's formula", "known_error": "In our tests on three crystals whose gaps in r²SCAN are under 1.5 eV, CdSe's r was 0.9 times the measured one, GaAs's 1.4 times, and CuCl's had the wrong sign."}, "notes": ["r is in Voigt's notation, with x along a and z along c. Symmetry gives the entries that aren't listed, and all change sign in the inverted crystal.", "Each largest value is over all polarisations of the light and directions of the field. The field's sense, which isn't given, is the one that makes r positive, and its parts' signs follow that.", "A field E changes the refractive index n by −n³rE/2.", "The values leave out spin–orbit coupling.", "The remaining notes are on the crystal's structure and ground state.", "The gap in r²SCAN is typically 20 to 30% too narrow, by our tests.", "With spin–orbit coupling a gap in r²SCAN is usually too narrow, so it needn't be nearer the real one than the gap without."], "caution": "The crystal's structure or ground state is in some doubt; see the notes after the results.", "values": {"largest_r_pm_per_V": 1.79, "largest_n3r_pm_per_V": 33.9, "largest_n3r_over_the_permittivity_along_the_field_pm_per_V": 2.56, "of_the_largest_r": {"light_polarised": "at θ = 42° from z, at any φ", "field": "at θ = 60° from z and at the light's φ", "electrons_part_pm_per_V": 0.75, "ions_part_pm_per_V": 1.05, "clamped_permittivity_along_the_field": 13.7, "vibrations_that_give_most": [{"frequency_cm-1": 206, "part_pm_per_V": 0.43, "kinetic_energy": "66% on Ga and 32% on Sb"}, {"frequency_cm-1": 129, "part_pm_per_V": 0.42, "kinetic_energy": "67% on Sr and 30% on Sb"}, {"frequency_cm-1": 88, "part_pm_per_V": 0.39, "kinetic_energy": "62% on Sr and 27% on Sb"}]}, "of_the_largest_n3r": {"light_polarised": "at θ = 58° from z, at any φ", "field": "at θ = 63° from z and at the light's φ", "refractive_index": 2.778, "r_pm_per_V": 1.58, "electrons_part_pm_per_V": 0.62, "ions_part_pm_per_V": 0.96, "vibrations_that_give_most": [{"frequency_cm-1": 206, "part_pm_per_V": 0.4, "kinetic_energy": "66% on Ga and 32% on Sb"}, {"frequency_cm-1": 88, "part_pm_per_V": 0.36, "kinetic_energy": "62% on Sr and 27% on Sb"}]}, "of_the_largest_n3r_over_the_permittivity": {"light_polarised": "at θ = 59° from z, at any φ", "field": "at θ = 43° from z and at the light's φ", "refractive_index": 2.787, "r_pm_per_V": 1.48, "electrons_part_pm_per_V": 0.64, "ions_part_pm_per_V": 0.84, "clamped_permittivity_along_the_field": 12.5, "vibrations_that_give_most": [{"frequency_cm-1": 129, "part_pm_per_V": 0.5, "kinetic_energy": "67% on Sr and 30% on Sb"}, {"frequency_cm-1": 206, "part_pm_per_V": 0.3, "kinetic_energy": "66% on Ga and 32% on Sb"}]}, "r_pm_per_V": {"r51": 1.57, "r33": 1.15, "r13": 0.56}, "electrons_parts_pm_per_V": {"r51": 0.53, "r33": 0.85, "r13": 0.28}, "ions_parts_pm_per_V": {"r51": 1.04, "r33": 0.3, "r13": 0.28}, "refractive_indices_for_light_polarised": {"across c": 3.094, "along c": 2.264}}, "structure": {"cell": {"a": 4.216, "c": 12.336}, "sites": [["Sr", "2b", "1/3", "2/3", 0], ["Ga", "2a", 0, 0, 0.2012], ["Sb", "2b", "1/3", "2/3", 0.2857], ["O", "2a", 0, 0, 0.0501]], "relaxed_in": "r²SCAN", "starting_structure": "a guess, made by putting other elements into another crystal's structure, and relaxing or resizing it with learned potentials"}, "ground_state": {"method": "r²SCAN", "program": "dft", "energy_above_hull_meV_per_atom": 7, "magnetic_order": "none"}, "notes_on_the_results": {"notes": ["The electrons' response keeps r²SCAN's own gap, which is about 1.4 eV on its k-mesh, though a mesh can miss the band edges. The cell is clamped, as above its acoustic resonances, so the part that a piezoelectric strain adds is left out.", "The remaining notes are on the crystal's structure and ground state.", "The crystal lies 7 meV per atom above another structure of this formula, one from our own calculations in space group R3m."]}, "run_times": {"this_property": ["r²SCAN DFPT Raman tensors and χ⁽²⁾ with their ground state (8 atoms, 72 k-points, 2,268-point k-mesh for the density and further k-points of its own for the field's response): 8.5 min on 16 vCPUs (AMD EPYC).", "r²SCAN DFPT Γ-point phonons, permittivity and Born charges with their ground state (8 atoms, 147 k-points, 720-point k-mesh for the density and further k-points of its own for the field's response): 2.0 min on 16 vCPUs (Intel Xeon).", "Together these used 2.8 vCPU-hours."]}}